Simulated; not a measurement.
{"formula": "La4MgTi3O12", "space_group": "P-1", "property": "orbital make-up of the electronic states", "method": {"name": "r²SCAN+U (U = 1.4 eV on Ti), with Löwdin's projections of the states", "program": "our DFT code", "known_error": "In our tests on eleven compounds of Cr to Ni, VASP's U, which acts on other orbitals than our DFT code's, gave the d states 1 to 9 points more of the valence edge, in one made the lowest empty state another band's, and moved the d states' centre up by up to 0.4 eV and the anion's p down by up to 0.6 in the five where those were compared, while another choice of orbitals often changes a share by 10 to 60% of itself."}, "notes": ["Our DFT code projects the states on free atoms' orbitals, made orthogonal by Löwdin's method, and our own script averages over energy, so counts and shares are approximate.", "A shell's centre is the mean energy of the middle 80% of its filled states, over all its element's atoms, and its marks are the means around their 10% and 90% points. Its count includes its share of the bonds, so a formally empty shell has one too.", "What a shell has below the lowest energy that is counted, as in the 2s bands of N, O and F, is left out, so its count can be short.", "Energies are from the valence-band top, and states are counted down to −12 eV. A shell may have gaps between its marks, so its centre is a mean and needn't be a level. Weight in a distant band can pull a mark far out, and the centre too.", "The U lowers the filled states of the shell that it acts on and raises the empty ones, so these figures depend on its size.", "The shares of the highest filled and the lowest empty state are means over any states that are degenerate with them. Those within 0.3 eV can differ, since a flatter band nearby can outweigh that state.", "The rest of the states lies in shells that aren't named, such as most elements' outer s, or in no orbital, as between the atoms. Most metals' empty p shells aren't projected on, so their neighbours' counts and shares take in part of that weight.", "The d shell of La is wide enough to take in part of the neighbours' states, so its weight in the filled states can be too high.", "The f shell of La is empty in the free atom, so its count is mixed in from other states, and its weight in the filled states depends much on the projection.", "r²SCAN puts the empty f levels of La too low, so their share of the lowest empty states can be too high.", "The remaining notes are on the crystal's structure and ground state.", "r²SCAN+U can choose the wrong magnetic order, or give one to a crystal that really has none.", "A U can give moments to a compound with one d electron that really has none, as it does the metal SrVO₃, and VO₂, whose ions really pair."], "caution": "The crystal's structure or ground state is in some doubt; see the notes after the results.", "values": {"filled_shells": {"La 5d": {"electrons_per_atom": 1.2, "centre_eV": -5.42, "lower_mark_eV": -6.7, "upper_mark_eV": -3.9}, "La 4f": {"electrons_per_atom": 0.2, "centre_eV": -4.42, "lower_mark_eV": -6.0, "upper_mark_eV": -2.6}, "Ti 3d": {"electrons_per_atom": 2.0, "centre_eV": -4.47, "lower_mark_eV": -6.6, "upper_mark_eV": -0.2}, "O 2p": {"electrons_per_atom": 4.9, "centre_eV": -4.88, "lower_mark_eV": -6.5, "upper_mark_eV": -3.5}}, "shares_within_0.3_eV_of_the_valence_band_top_percent": {"Ti 3d": 77, "O 2p": 16, "La 5d": 3, "La 4f": 3, "the rest": 2}, "shares_within_0.3_eV_of_the_conduction_band_bottom_percent": {"Ti 3d": 75, "O 2p": 11, "La 4f": 6, "La 5d": 6, "the rest": 2}, "shares_of_the_highest_filled_state_percent": {"Ti 3d": 75, "O 2p": 19, "La 4f": 3, "La 5d": 1, "the rest": 1}, "shares_of_the_lowest_empty_state_percent": {"Ti 3d": 78, "O 2p": 9, "La 5d": 7, "La 4f": 4, "the rest": 2}, "other_spins_edge_below_the_valence_band_top_eV": 3.09, "other_spins_edge_above_the_conduction_band_bottom_eV": 0.1, "top_and_bottom_have_opposite_spins": false}, "structure": {"cell": {"a": 5.6, "b": 5.631, "c": 7.894, "alpha": 89.15, "beta": 90, "gamma": 89.62}, "sites": [["La", "2i", 0.0107, 0.4543, 0.2476], ["La", "2i", 0.496, 0.9628, 0.2489], ["Mg", "1a", 0, 0, 0], ["Ti", "1b", 0, 0, 0.5], ["Ti", "1e", 0.5, 0.5, 0], ["Ti", "1h", 0.5, 0.5, 0.5], ["O", "2i", 0.0812, 0.9836, 0.7463], ["O", "2i", 0.2243, 0.7058, 0.0419], ["O", "2i", 0.2115, 0.6989, 0.4575], ["O", "2i", 0.2952, 0.204, 0.4574], ["O", "2i", 0.2929, 0.2215, 0.0432], ["O", "2i", 0.4191, 0.4868, 0.7569]], "relaxed_in": "r²SCAN+U (U = 1.4 eV on Ti)", "starting_structure": "a calculated one from the Materials Project"}, "ground_state": {"method": "r²SCAN+U", "program": "our DFT code", "energy_above_hull_meV_per_atom": 2, "magnetic_order": "ferromagnetic", "kind_of_order_is_decided_in_this_method": false}, "notes_on_the_results": {"notes": ["The remaining notes are on the crystal's structure and ground state.", "Learned potentials relaxed some other structures of this formula and put them higher, and DFT didn't calculate them, so one may still be lower.", "The magnetic order is undecided, since the lowest states are too close to rank with confidence.", "The gap depends on the order: in r²SCAN+U and on the same k-points, another state, with opposed spins and no net moment, has a gap that is 0.09 eV wider.", "The electrons with a U may settle in several states, and this is the lowest that a search found in this cell."]}, "run_times": {"this_property": ["Our DFT code, r²SCAN+U single point with density of states (20 atoms, 120 k-points, 700-point k-mesh for the density of states, spin-polarised): 3.3 min on 16 vCPUs (AMD EPYC)."]}}